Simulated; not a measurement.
{"formula": "ZnZr2Se4", "space_group": "Fd-3m", "property": "optical response and colour of a metal", "method": {"name": "r²SCAN", "program": "dft", "known_error": "In our tests on 21 metals, its reflectance near 633 nm missed the measured one by 4 percentage points in the median, but by 19 to 28 in copper, TiN and AuAl₂, and in an earlier test by 38 in VN."}, "notes": ["The spectrum is that of independent particles, without local fields or spin–orbit coupling. The free electrons' damping isn't calculated, but taken as 0.1 eV. The transitions between bands are smeared by 0.1 eV, and their lifetimes, which would smooth peaks and dips, are left out.", "A reflectance is a flat surface's at normal incidence, and the colour is that of its mirror reflection in daylight. They and ε are means over polarisations. The film is free-standing and has that mean ε, and the sunlight is AM1.5G. The sphere is far smaller than the wavelength, and a value for a range is a mean over photon energy.", "The lowest plasmon is taken as the first energy at which ε₁ rises through zero with an ε₂ under 2, or under 5 if that zero is sharp. The strongest peak of energy loss can lie far higher."], "values": {"unscreened_plasma_energy_of_free_electrons_eV": 2.84, "lowest_plasmon_eV": 1.49, "interband_onset_eV": null, "width_of_clear_window_above_plasmon_eV": 0.0, "reflectance_percent": {"450 nm": 26, "550 nm": 28, "633 nm": 16, "650 nm": 14}, "permittivity_at_633_nm": {"ε1": 5.3, "ε2": 0.58}, "interband_ε2": {"0.5 eV": 25, "0.75 eV": 12, "1 eV": 5.8, "1.25 eV": 2.1, "1.5 eV": 1.1, "2 eV": 0.45, "3 eV": 5.5, "5 eV": 9.3}, "colour_CIELAB": {"L*": 58, "a*": -14, "b*": -3, "C*": 14}, "sunlight_absorbed_by_an_opaque_piece_percent": 62, "daylight_through_a_10_nm_film_percent": 65, "absorption_of_a_small_sphere_in_water_um2_per_um3": {"400 to 700 nm": 10, "700 to 1350 nm": 20}, "mean_interband_ε2_from_800_to_2500_nm": 7.5}, "structure": {"origin_choice": 2, "cell": {"a": 10.991}, "sites": [["Zn", "8a", 0.125, 0.125, 0.125], ["Zr", "16d", 0.5, 0.5, 0.5], ["Se", "32e", 0.2523, 0.2523, 0.2523]], "relaxed_in": "r²SCAN", "starting_structure": "a calculated one from the Alexandria database"}, "ground_state": {"method": "r²SCAN", "program": "dft", "energy_above_hull_meV_per_atom": 70, "magnetic_order": "none"}, "notes_on_the_results": {"notes": ["With the transitions between bands, the lowest plasmon lies at 1.49 eV, where the mean ε₁ rises through zero and ε₂, with the free electrons' part, is 1.3.", "Up to 8 eV, the mean ε₂ of the transitions between bands has local peaks of 7.3 at 2.6 eV and 13 at 5.3 eV. It is already over 1 at 0.3 eV, the lowest energy that is looked at, so no onset is given. But it falls under 1 higher up. Counting only energies below 5 eV, it stays there longest from 1.56 eV, and that stretch ends at 2.10 eV. It is over 1 at the plasmon, so no clear window, in which it would stay under 1, opens there.", "Between 0.5 and 5 eV, a small sphere of it in water absorbs with its most prominent peak at 1.31 eV, where its cross-section for each volume is 63 μm² per μm³ and ε is −3.0 + 2.1i. The sphere's plasmon needs ε₁ near −3.5 and a small ε₂."]}, "run_times": {"this_property": ["r²SCAN single point with independent-particle optics (14 atoms, 6×6×6 k-mesh, 215 bands, k·p interpolation between the k-points): 2.3 min on 4 vCPUs (Intel Xeon)."]}}